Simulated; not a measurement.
{"conductor": "Ir (fcc)", "space_group": "Fm-3m (225)", "shape": "a free-standing (111) film", "atoms_in_the_bare_cut's_repeat": "Ir5", "nominal_thickness_nm_at_r²SCAN's_lattice": 1.11, "series": ["The (111) films of Ir (fcc)", "Conductors' bare films of about 1.15 nm in thickness"], "about": "The ballistic conductance counts the channels that are open along the current, with the atoms at rest. It's the most that this perfect periodic structure could pass, with ideal contacts, and isn't a resistivity: a real line conducts far less once it's longer than a mean free path, and roughness can scatter its surface's states most.", "method": "Plane-wave PAW DFT in VASP, in r²SCAN, PBEsol, RPBE and PBEsol+SOC, at 450 eV, with the datasets Ir, about 15 Å of vacuum and no dipole correction. The structure is r²SCAN's, and in PBEsol and RPBE it's scaled evenly to that method's own bulk volume, without being relaxed again. PBEsol+SOC adds spin–orbit coupling to PBEsol's converged potential, without further self-consistency. The self-consistent run, which gives the work function, has a Gaussian smearing of 0.06 eV, and k-points that span 60 Å or more. In its fixed potential we took the bands and their slopes at 1326 k-points in r²SCAN, on a mesh that is 3 times as fine near the Fermi level. Our own script then continued each level linearly across its cell of that mesh, found the chemical potential at 300 K, and averaged the number of open channels over the electrons' energies. The bulk's values are calculated likewise, along the same direction. The nominal thickness is that of a layer that holds the conductor's atoms at the bulk's mean volume for an atom. The excess energy is at 0 K, over as much of the bulk crystal as its atoms make. 1 fΩ m² is 10⁻¹⁵ Ω m², and one quantum is 77.5 µS.", "structure_found_by": "It's a flat cut through the crystal. It keeps r²SCAN's bulk lattice along its plane, in the shortest repeat. PBEsol relaxed all its atoms, both as cut and from a shaken start with no symmetry. The shaken one ended no lower, to within 4 meV, so r²SCAN then relaxed the other. Longer repeats and other packings weren't searched, so it needn't be the lowest form, and a real film might reconstruct or break up. r²SCAN's relaxation has 0.1 eV of smearing, and k-points that span 40 Å or more. With those it also tried a start with parallel moments and one with mixed signs. The cell is 0.004 eV lower with moments, so it was relaxed again with them, and the other methods start from those. Each method's final run also started from larger moments, whose state is taken, with no further relaxation, if it's over 3 meV lower. Another magnetic order may be lower still.", "tests": "Our sums gave free electrons' exact conductance within 1% in one, two and three dimensions, but they can miscount at a node or a small gap, usually upwards, unless the mesh there is very fine. Several metals' bulk conductances are within about 1% of those that a second code, our DFT code, gave by another method, and CoSi's and CuAl2's within 3%. A finer mesh moved most tested bulks' by at most about 1%. In seven films, of Cu, Ru, Mo, NiAl, MoP, CoSi and NbAs, a cutoff of 600 eV, 5 Å more vacuum, denser k-points or a finer mesh for the bands moved r²SCAN's conductance by at most 1.1%, its excess energy by 0.4% and its work function by 0.03 eV (0.7%). ", "lab_check": "The conductance hasn't been checked against measurements. The work functions missed our check, on 24 clean faces of ten elements, in films of 1.5 nm or more, against Derry, Kern and Worth's recommended values (as arXiv:1902.07811 quotes them). On average r²SCAN's were 0.28 eV (5.9%) off, PBEsol's 0.20 eV (4.2%) and RPBE's 0.41 eV (8.7%), mostly too low, where our mark was 5%. Their changes between faces were 38 to 43% off, against a mark of 35%, though about 89% had the right sign.", "doubts": ["Some of these results are doubtful; see the notes after them."], "results": {"r²SCAN": {"ballistic_conductance_along": {"[10-1]": {"in_quanta_of_2e2_over_h_per_nm_of_width": 26.4, "per_area_of_the_cross_section_per_fOhm_m2": 1.84, "the_bulk's_per_fOhm_m2": 2.01, "over_the_bulk's": 0.918, "quanta_with_the_chemical_potential_shifted_by_eV": {"-0.2": 26.8, "-0.1": 27.1, "+0.1": 26.3, "+0.2": 25.1}, "conductivity_over_the_bulk's_if_all_states_had_one_lifetime": 0.747}, "[1-21]": {"in_quanta_of_2e2_over_h_per_nm_of_width": 25.4, "per_area_of_the_cross_section_per_fOhm_m2": 1.77, "the_bulk's_per_fOhm_m2": 1.99, "over_the_bulk's": 0.89, "quanta_with_the_chemical_potential_shifted_by_eV": {"-0.2": 25.9, "-0.1": 26.2, "+0.1": 25.3, "+0.2": 24.1}, "conductivity_over_the_bulk's_if_all_states_had_one_lifetime": 0.747}}, "density_of_states_at_the_chemical_potential_per_eV_and_atom_of_the_conductor": 1.02, "the_bulk's_density_of_states": 0.876, "work_function_eV": 5.57, "excess_energy_eV_per_atom": 0.401, "excess_energy_per_nominal_surface_J_m2": 2.5, "moments_in_the_atoms'_spheres_muB": "none"}, "PBEsol": {"lengths_scaled_by": 0.9951, "ballistic_conductance_along": {"[10-1]": {"in_quanta_of_2e2_over_h_per_nm_of_width": 26.7, "per_area_of_the_cross_section_per_fOhm_m2": 1.87, "the_bulk's_per_fOhm_m2": 2.04, "over_the_bulk's": 0.915, "quanta_with_the_chemical_potential_shifted_by_eV": {"-0.2": 27.2, "-0.1": 28.0, "+0.1": 26.3, "+0.2": 24.7}, "conductivity_over_the_bulk's_if_all_states_had_one_lifetime": 0.722}, "[1-21]": {"in_quanta_of_2e2_over_h_per_nm_of_width": 25.7, "per_area_of_the_cross_section_per_fOhm_m2": 1.8, "the_bulk's_per_fOhm_m2": 2.02, "over_the_bulk's": 0.89, "quanta_with_the_chemical_potential_shifted_by_eV": {"-0.2": 26.2, "-0.1": 27.2, "+0.1": 25.4, "+0.2": 23.8}, "conductivity_over_the_bulk's_if_all_states_had_one_lifetime": 0.722}}, "density_of_states_at_the_chemical_potential_per_eV_and_atom_of_the_conductor": 1.12, "the_bulk's_density_of_states": 0.895, "work_function_eV": 5.66, "excess_energy_eV_per_atom": 0.426, "excess_energy_per_nominal_surface_J_m2": 2.68, "moments_in_the_atoms'_spheres_muB": "none"}, "RPBE": {"lengths_scaled_by": 1.0091, "ballistic_conductance_along": {"[10-1]": {"in_quanta_of_2e2_over_h_per_nm_of_width": 26.4, "per_area_of_the_cross_section_per_fOhm_m2": 1.82, "the_bulk's_per_fOhm_m2": 1.99, "over_the_bulk's": 0.913, "quanta_with_the_chemical_potential_shifted_by_eV": {"-0.2": 26.5, "-0.1": 27.6, "+0.1": 26.1, "+0.2": 24.3}, "conductivity_over_the_bulk's_if_all_states_had_one_lifetime": 0.731}, "[1-21]": {"in_quanta_of_2e2_over_h_per_nm_of_width": 25.4, "per_area_of_the_cross_section_per_fOhm_m2": 1.75, "the_bulk's_per_fOhm_m2": 1.98, "over_the_bulk's": 0.887, "quanta_with_the_chemical_potential_shifted_by_eV": {"-0.2": 25.5, "-0.1": 26.7, "+0.1": 25.2, "+0.2": 23.4}, "conductivity_over_the_bulk's_if_all_states_had_one_lifetime": 0.731}}, "density_of_states_at_the_chemical_potential_per_eV_and_atom_of_the_conductor": 1.19, "the_bulk's_density_of_states": 0.967, "work_function_eV": 5.38, "excess_energy_eV_per_atom": 0.34, "excess_energy_per_nominal_surface_J_m2": 2.08, "moments_in_the_atoms'_spheres_muB": "none"}, "PBEsol+SOC": {"lengths_scaled_by": 0.9951, "ballistic_conductance_along": {"[10-1]": {"in_quanta_of_2e2_over_h_per_nm_of_width": 25.3, "per_area_of_the_cross_section_per_fOhm_m2": 1.77, "the_bulk's_per_fOhm_m2": 1.94, "over_the_bulk's": 0.912, "quanta_with_the_chemical_potential_shifted_by_eV": {"-0.2": 25.4, "-0.1": 25.9, "+0.1": 24.6, "+0.2": 23.6}, "conductivity_over_the_bulk's_if_all_states_had_one_lifetime": 0.671}, "[1-21]": {"in_quanta_of_2e2_over_h_per_nm_of_width": 24.5, "per_area_of_the_cross_section_per_fOhm_m2": 1.71, "the_bulk's_per_fOhm_m2": 1.92, "over_the_bulk's": 0.893, "quanta_with_the_chemical_potential_shifted_by_eV": {"-0.2": 24.6, "-0.1": 25.1, "+0.1": 23.8, "+0.2": 22.8}, "conductivity_over_the_bulk's_if_all_states_had_one_lifetime": 0.671}}, "density_of_states_at_the_chemical_potential_per_eV_and_atom_of_the_conductor": 1.18, "the_bulk's_density_of_states": 0.91}}, "agreement_on_the_conductance_per_area": {"[10-1]": {"range_across_methods_as_percent_of_their_mean": 5, "it_is": "below the bulk's in every method"}, "[1-21]": {"range_across_methods_as_percent_of_their_mean": 5, "it_is": "below the bulk's in every method"}}, "inside_the_film": {"about": "In r²SCAN. The shares of the conductance along [10-1] weigh each state by its projections on the atoms' spheres, which favour d orbitals.", "layers": 5, "spacings_of_the_top_layers_in_the_bulk_and_here_A": [[2.224, 2.174], [2.224, 2.222], [2.224, 2.222]], "percent_of_the_conductance_by_layer_from_the_top": [["Ir", 22.5], ["Ir", 19.3], ["Ir", 16.4], ["Ir", 19.3], ["Ir", 22.5]]}, "structure_in_r²SCAN": {"repeat_A": [[2.724, 0.0, 0.0], [1.362, 2.3591, 0.0]], "currents'_directions": {"[10-1]": [1.0, 0.0, 0.0], "[1-21]": [0.0, -1.0, 0.0]}, "atoms_A": [["Ir", 1.362, 0.786, 7.554], ["Ir", 0.0, 0.0, 9.728], ["Ir", 2.724, 1.573, 11.95], ["Ir", 1.362, 0.786, 14.172], ["Ir", 0.0, 0.0, 16.346]], "their_moments_muB": [0.16, 0.08, 0.0, 0.08, 0.16]}, "notes_on_the_results": {"doubts": ["The largest moment in r²SCAN was 0.16 μB in the relaxation, and 0.00 μB in a final run from those moments, with a narrower smearing and denser k-points, so the moments are unsure."]}, "run_times": ["r²SCAN relaxation of a bulk crystal, in VASP, 2 runs (1 atoms): 13 to 29 s each on 16 vCPUs (AMD EPYC).", "r²SCAN bands of a bulk crystal, in VASP (1 atoms): 200 s on 16 vCPUs (AMD EPYC).", "PBEsol relaxation of a bulk crystal, in VASP, 2 runs (1 atoms): 6 to 26 s each on 16 vCPUs (AMD EPYC).", "PBEsol bands of a bulk crystal, in VASP (1 atoms): 95 s on 16 vCPUs (AMD EPYC).", "RPBE relaxation of a bulk crystal, in VASP, 2 runs (1 atoms): 7 to 15 s each on 16 vCPUs (AMD EPYC).", "RPBE bands of a bulk crystal, in VASP (1 atoms): 379 s on 16 vCPUs (AMD EPYC).", "PBEsol bands with spin–orbit coupling of a bulk crystal, in VASP (1 atoms): 740 s on 16 vCPUs (AMD EPYC).", "PBEsol relaxation of a film, in VASP, 2 runs (5 atoms): 59 to 146 s each on 16 vCPUs (AMD EPYC).", "r²SCAN relaxation of a film, in VASP, 2 runs (5 atoms): 141 to 162 s each on 16 vCPUs (AMD EPYC).", "r²SCAN single point of a film, in VASP, 3 runs (5 atoms): 247 to 482 s each on 16 vCPUs (AMD EPYC).", "r²SCAN bands of a film, in VASP (5 atoms): 3,683 s on 16 vCPUs (AMD EPYC).", "r²SCAN single point of a bulk crystal, in VASP (1 atoms): 42 s on 16 vCPUs (AMD EPYC).", "PBEsol bands of a film, in VASP (5 atoms): 1,502 s on 16 vCPUs (AMD EPYC).", "PBEsol single point of a film, in VASP (5 atoms): 108 s on 16 vCPUs (AMD EPYC).", "PBEsol single point of a bulk crystal, in VASP (1 atoms): 28 s on 16 vCPUs (Intel Xeon).", "RPBE bands of a film, in VASP (5 atoms): 1,096 s on 16 vCPUs (AMD EPYC).", "RPBE single point of a film, in VASP (5 atoms): 102 s on 16 vCPUs (AMD EPYC).", "RPBE single point of a bulk crystal, in VASP (1 atoms): 20 s on 16 vCPUs (Intel Xeon).", "PBEsol bands with spin–orbit coupling of a film, in VASP (5 atoms): 3,124 s on 16 vCPUs (AMD EPYC)."]}